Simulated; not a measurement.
{"formula": "CaFe2Br8", "space_group": "C2/m", "property": "band gap", "method": {"name": "HSE06, without phonons or spin–orbit coupling", "program": "dft", "known_error": "In our tests on 44 magnetic insulators of 3d metals, HSE06 missed the measured gap, mostly an edge of absorption, by 0.7 eV on average, and was usually too wide."}, "notes": ["Whether the gap is direct is judged in the zone of the magnetic cell, which is twice as large as the crystal's primitive cell and folds its bands.", "Excitations within a partly filled d shell can absorb light far below this gap.", "The remaining notes are on the crystal's structure and ground state.", "r²SCAN+U+rVV10 can choose the wrong magnetic order, or give one to a crystal that really has none."], "caution": "The crystal's structure or ground state is in some doubt; see the notes after the results.", "structure": {"cell": {"a": 13.808, "b": 7.906, "c": 6.567, "beta": 95.28}, "sites": [["Ca", "2a", 0, 0, 0], ["Fe", "4i", 0.1806, 0, 0.6291], ["Br", "4i", 0.1785, 0, 0.2676], ["Br", "4i", 0.3407, 0, 0.7613], ["Br", "8j", 0.0926, 0.2363, 0.7434]], "relaxed_in": "r²SCAN+U+rVV10 (U = 2.5 eV on Fe)", "starting_structure": "a calculated one from the Alexandria database"}, "values": {"band_gap_eV": 2.92, "gap_type": "direct", "least_direct_gap_eV": 2.92, "sizes_of_the_largest_moments_within_atomic_spheres_μB": {"Fe": 3.9, "Br": 0.18}}, "ground_state": {"method": "r²SCAN+U+rVV10", "program": "dft", "energy_above_hull_meV_per_atom": 46, "band_gap_eV": 2.11, "magnetic_order": "antiferromagnetic"}, "notes_on_the_results": {"notes": ["The remaining notes are on the crystal's structure and ground state.", "The crystal's relaxation moved far from the starting structure."]}, "run_times": {"this_property": ["HSE06 single point with band energies (22 atoms, 18 k-points, bands at 7 k-points, spin-polarised): 51 s on 32 vCPUs (Intel Xeon)."]}}